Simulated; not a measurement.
{"material": "amorphous Ge₄₂Se₃₉Te₁₉", "family": "selector and phase-change alloys", "design": {"base": "Ge", "second": "Te", "second_percent": 19, "third": "Se", "third_percent": 39, "fourth": null, "fourth_percent": 0}, "nominal_atomic_percent": {"Ge": 42.0, "Se": 39.0, "Te": 19.0}, "method": "One cell of this glass, which learned potentials quenched from the melt and DFT then relaxed. One cell's values scatter about the glass's. The melts were cooled under a load, which was chosen to bring six trial glasses near their measured densities. So fast a quench leaves more disorder than a real glass has, and the composition may really crystallise or unmix. VASP then calculated the cells in r²SCAN+rVV10 at one k-point, without spin. A cell counts as relaxed if no force is over 0.15 eV/Å. A learned potential proposes how the ions follow a strain or a field, and directions in which it slides are pinned. That can leave one cell's modulus a fifth too high. The moduli are Voigt's averages, an upper bound. Neighbours are counted within 0.4 Å of the sum of their covalent radii but not across four-membered rings, and their means are over the atoms. The mean bond length averages each kind of bond's median. The formation energy is from the elements' crystals and molecules, whose runs had their own cutoff and k-meshes, with no correction. The electrons' responses are plain r²SCAN's. The spectrum is of independent electrons on a finer mesh, with the empty bands raised by HSE06's shift. Tauc's line is fitted where α is 100,000 to 400,000 per cm. The index is at 1550 nm, from that spectrum alone. The index leaves out the defects' absorption, below the Tauc gap or under 0.25 eV in r²SCAN. A nearly gapless cell's index can be a fifth from the others'.", "check_against_measurements": {"summary": "Against measurements on chalcogenide films and glasses, this method's mean error, and its root-mean-square error in a change, were: density 3% low and 4% (32 cases, and 1 with no value); Young's modulus 14% low and 20% (32 cases); index 7% high and 11% (18 cases); dielectric constant κ 4% high and 24% (8 cases, and 2 with no value); Tauc gap 22% low and 29% (27 cases). Over amorphous materials of all sorts, they were 1% high and 2% for 50 bond lengths, and 1% high and 13% for 53 coordination numbers. Between like materials the Tauc gap did no better than predicting no change. There were too few cases to judge dielectric constant κ. No formation energy or thermal conductivity was compared.", "properties": {"density": {"bar": "met", "least_change_taken_as_resolved": "10%"}, "Young's modulus": {"bar": "missed, with an error in a change of 20%, against a bar of 13% and 44% for predicting no change", "least_change_taken_as_resolved": "22%"}, "refractive index": {"bar": "missed, with an error in a change of 11%, against a bar of 3.5% and 22% for predicting no change", "least_change_taken_as_resolved": "13%"}, "mean bond length": {"bar": "missed, with an error in a change of 2.7% among films, against a bar of 2% and 22% for predicting no change", "least_change_taken_as_resolved": "4%"}, "mean coordination number": {"bar": "missed, with an error in a change of 13% (15% among films), against a bar of 10% and 69% for predicting no change", "least_change_taken_as_resolved": "17%"}}, "failed": {"Tauc gap, between like materials": "an error in a change of 29%, against a bar of 9% and 24% for predicting no change"}}, "atoms_in_the_cell": {"Ge": 42, "Se": 39, "Te": 19}, "density_g_per_cm3": 4.847, "youngs_modulus_gpa": 23.95, "mean_coordination": 2.8, "mean_bond_length_angstrom": 2.501, "formation_energy_ev_per_atom": -0.096, "bulk_modulus_gpa": 17.355, "shear_modulus_gpa": 9.429, "failures": [], "structure_from_the_learned_potential": {"cubic_cell_side_angstrom": 14.189, "positions_angstrom": {"Ge": [[2.732, 1.041, 10.437], [13.499, 7.293, 6.374], [10.463, 3.414, 10.428], [2.957, 8.42, 13.675], [10.499, 3.395, 2.81], [3.608, 2.029, 0.021], [3.474, 3.296, 11.06], [4.878, 4.019, 4.876], [10.278, 6.989, 10.778], [13.656, 8.579, 12.041], [4.933, 5.24, 8.33], [11.205, 2.501, 6.168], [6.5, 12.219, 5.438], [13.715, 9.742, 8.788], [13.93, 2.676, 13.271], [10.981, 4.174, 13.486], [7.981, 3.485, 2.936], [5.623, 9.785, 11.977], [3.29, 12.337, 3.452], [9.858, 10.089, 12.199], [0.906, 12.479, 6.744], [9.434, 8.065, 3.092], [1.515, 4.72, 3.601], [11.362, 10.629, 2.611], [0.125, 12.831, 4.097], [8.134, 2.883, 8.184], [6.986, 9.675, 14.067], [10.46, 13.436, 4.916], [5.515, 10.063, 1.833], [3.475, 0.055, 8.214], [1.909, 1.326, 1.644], [1.831, 6.055, 6.585], [8.135, 11.907, 8.694], [11.333, 1.182, 1.969], [5.996, 2.082, 0.81], [13.664, 0.745, 8.406], [6.026, 6.841, 2.501], [9.706, 10.601, 5.93], [4.316, 10.783, 8.352], [13.192, 13.609, 1.918], [6.282, 1.027, 11.47], [4.806, 7.826, 10.759]], "Se": [[1.383, 0.812, 6.979], [5.028, 12.369, 1.855], [5.735, 3.026, 7.855], [8.957, 1.696, 6.235], [8.721, 1.591, 10.067], [9.18, 4.935, 12.13], [7.249, 0.57, 13.716], [0.444, 9.431, 6.547], [10.961, 5.238, 1.403], [3.403, 10.505, 12.722], [2.358, 12.185, 9.013], [1.379, 11.112, 2.883], [4.182, 6.629, 12.718], [6.45, 6.534, 9.611], [8.63, 11.367, 13.768], [4.354, 6.336, 6.268], [11.842, 8.365, 2.407], [5.701, 3.465, 11.776], [0.666, 7.943, 14.004], [6.222, 9.017, 3.823], [2.725, 0.503, 3.715], [9.037, 10.529, 3.146], [3.676, 8.528, 1.751], [12.801, 12.826, 7.844], [12.343, 0.911, 4.863], [2.828, 4.937, 9.423], [9.555, 13.953, 2.635], [12.274, 11.482, 4.626], [7.324, 10.271, 6.947], [4.014, 11.727, 5.622], [0.715, 13.964, 0.307], [12.151, 11.812, 0.73], [12.989, 4.817, 12.429], [1.631, 3.747, 5.719], [12.393, 2.751, 8.207], [8.403, 8.754, 10.9], [7.088, 4.195, 0.805], [11.09, 1.79, 13.667], [2.327, 3.787, 13.169]], "Te": [[11.313, 8.103, 13.157], [6.283, 1.541, 3.378], [8.175, 7.501, 0.565], [11.343, 11.782, 10.845], [10.984, 9.532, 8.421], [0.033, 3.115, 2.093], [3.797, 4.73, 2.416], [10.587, 7.981, 6.102], [0.904, 7.202, 4.068], [9.526, 5.033, 8.39], [11.553, 4.643, 4.799], [2.96, 8.588, 9.176], [5.961, 11.827, 10.436], [13.82, 7.19, 9.858], [7.352, 5.363, 4.615], [6.551, 13.821, 7.64], [0.154, 0.803, 10.932], [13.895, 11.179, 11.762], [3.703, 14.13, 12.583]]}}, "structure_relaxed_by_dft": {"cubic_cell_side_angstrom": 14.311, "positions_angstrom": {"Ge": [[2.603, 1.064, 10.618], [13.581, 7.449, 6.501], [10.574, 3.431, 10.499], [2.995, 8.498, 13.79], [10.558, 3.438, 2.834], [3.629, 2.052, 0.055], [3.478, 3.286, 11.157], [4.933, 4.024, 4.908], [10.422, 6.957, 10.895], [13.828, 8.707, 12.17], [4.956, 5.212, 8.399], [11.247, 2.514, 6.2], [6.623, 12.33, 5.426], [13.82, 9.977, 8.839], [14.133, 2.786, 13.438], [11.128, 4.244, 13.634], [8.035, 3.497, 2.988], [5.703, 9.821, 12.087], [3.306, 12.464, 3.466], [9.951, 10.102, 12.324], [0.988, 12.689, 6.74], [9.556, 8.104, 3.136], [1.557, 4.745, 3.612], [11.458, 10.736, 2.648], [0.095, 13.004, 4.117], [8.177, 2.933, 8.294], [7.042, 9.707, 14.205], [10.408, 13.568, 4.827], [5.554, 10.11, 1.837], [3.486, 0.093, 8.452], [1.916, 1.348, 1.671], [1.869, 6.124, 6.599], [8.241, 11.96, 8.705], [11.409, 1.23, 1.954], [6.041, 2.038, 0.827], [13.806, 0.776, 8.464], [6.12, 6.888, 2.516], [9.789, 10.634, 5.962], [4.28, 10.888, 8.475], [13.259, 13.772, 1.936], [6.218, 0.939, 11.553], [4.905, 7.854, 10.855]], "Se": [[1.484, 0.886, 7.113], [5.043, 12.422, 1.852], [5.783, 3.01, 7.9], [8.979, 1.729, 6.345], [8.786, 1.653, 10.171], [9.32, 4.973, 12.25], [7.189, 0.474, 13.814], [0.413, 9.59, 6.587], [11.001, 5.317, 1.421], [3.459, 10.554, 12.776], [2.351, 12.294, 9.131], [1.371, 11.251, 2.946], [4.123, 6.665, 12.771], [6.488, 6.484, 9.711], [8.703, 11.41, 13.844], [4.431, 6.354, 6.334], [11.985, 8.481, 2.5], [5.719, 3.412, 11.827], [0.689, 8.104, 14.164], [6.274, 9.068, 3.844], [2.824, 0.525, 3.724], [9.134, 10.589, 3.215], [3.717, 8.57, 1.746], [13.019, 12.957, 7.859], [12.314, 0.897, 4.879], [2.837, 4.867, 9.469], [9.605, 14.094, 2.538], [12.334, 11.687, 4.648], [7.38, 10.353, 6.945], [4.113, 11.957, 5.636], [0.705, 14.104, 0.333], [12.221, 11.93, 0.772], [13.148, 4.901, 12.585], [1.621, 3.805, 5.753], [12.482, 2.753, 8.219], [8.562, 8.708, 11.004], [7.208, 4.112, 0.801], [11.199, 1.858, 13.802], [2.356, 3.829, 13.284]], "Te": [[11.473, 8.149, 13.258], [6.366, 1.531, 3.414], [8.272, 7.548, 0.583], [11.399, 11.863, 10.983], [11.106, 9.704, 8.523], [0.029, 3.132, 2.122], [3.838, 4.734, 2.434], [10.721, 8.059, 6.22], [0.901, 7.21, 4.149], [9.6, 5.072, 8.466], [11.648, 4.666, 4.832], [3.027, 8.639, 9.257], [6.047, 11.831, 10.44], [14.158, 7.43, 9.884], [7.361, 5.39, 4.669], [6.631, 13.889, 7.679], [0.006, 0.965, 11.031], [13.987, 11.328, 11.859], [3.705, 14.256, 12.699]]}}, "run_times": ["melt and quench on a learned NEP in LAMMPS, and an anneal on PET-MAD-S 1.6, 6 runs (100 atoms): 1,063 to 1,126 s each on 4 vCPUs (AMD EPYC).", "r²SCAN+rVV10 relaxation in VASP, 6 runs (100 atoms): 331 to 1,011 s each on 16 vCPUs (AMD EPYC, Intel Xeon).", "r²SCAN response to a field in VASP, 4 runs (100 atoms): 1,503 to 3,756 s each on 16 vCPUs (AMD EPYC, Intel Xeon).", "r²SCAN+rVV10 force constants in VASP, 4 runs (100 atoms): 411 to 1,056 s each on 16 vCPUs (AMD EPYC).", "r²SCAN+rVV10 elastic constants in VASP, 6 runs (100 atoms): 760 to 1,087 s each on 16 vCPUs (AMD EPYC, Intel Xeon).", "HSE06 levels in VASP, 4 runs (100 atoms): 165 to 716 s each on 16 vCPUs (AMD EPYC, Intel Xeon).", "r²SCAN optical spectrum in VASP, 4 runs (100 atoms): 365 to 842 s each on 16 vCPUs (AMD EPYC, Intel Xeon)."]}